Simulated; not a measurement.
{"formula": "MgAg6Al3", "space_group": "P2_1/m", "property": "Bader charges", "method": {"name": "r²SCAN, with Bader's analysis of the density", "program": "our DFT code", "known_error": "In our tests on over 100 crystals, our DFT code's and VASP's mean charges of an element differed by 0.01 e in the median, and by about 0.3 e at most, in perchlorates, where our DFT code's match a calculation with all the electrons."}, "notes": ["Sites are numbered by element in the order of the structure's list, and are given only where an element's atoms differ by 0.05 e or more.", "A Bader charge is not an oxidation state: in a salt it's usually smaller, and in an alloy it also counts how the atoms share the space.", "Our own script averages the atoms' charges, and gives any maximum of the density on a bond between two like atoms of a non-metal or metalloid to those atoms.", "Electrons between the atoms, as in an electride, count as an atom's unless the density has a maximum there."], "values": {"mean_charges_e": {"Mg": 1.57, "Ag": -0.8, "Al": 1.08}, "charges_of_unlike_sites_e": {"Ag1": -0.98, "Ag2": -0.89, "Ag3": -0.83, "Ag4": -1.07, "Ag5": -0.38, "Ag6": -0.66, "Al1": 1.0, "Al2": 1.15, "Al3": 1.1}, "mean_basin_volumes_Å3": {"Mg": 6.3, "Ag": 21.2, "Al": 11.1}}, "structure": {"cell": {"a": 8.533, "b": 4.263, "c": 9.221, "beta": 96.05}, "sites": [["Mg", "2e", 0.06, 0.25, 0.3959], ["Ag", "2e", 0.1565, 0.25, 0.7115], ["Ag", "2e", 0.3769, 0.25, 0.3048], ["Ag", "2e", 0.5331, 0.25, 0.8997], ["Ag", "2e", 0.7372, 0.25, 0.4836], ["Ag", "2e", 0.8374, 0.25, 0.7897], ["Ag", "2e", 0.948, 0.25, 0.0935], ["Al", "2e", 0.2462, 0.25, 0.0156], ["Al", "2e", 0.4465, 0.25, 0.6022], ["Al", "2e", 0.6612, 0.25, 0.1879]], "relaxed_in": "r²SCAN", "starting_structure": "a calculated one from the Alexandria database"}, "ground_state": {"method": "r²SCAN", "program": "our DFT code", "energy_above_hull_meV_per_atom": 27, "magnetic_order": "none"}, "run_times": {"this_property": ["Our DFT code, r²SCAN single point with Bader charges (20 atoms, 252 k-points): 21 s on 16 vCPUs (AMD EPYC)."]}}